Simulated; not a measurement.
{"series": "The ions of MoMe₅₋ₙFₙ, in the gas", "what_changes": "the number of Me ligands that F replaces, n", "about": "These values are gathered from the members' own records, and the series may have further members that aren't given here. A pair of members is compared in the methods that have both. The methods disagree on it if two put it in opposite orders, each by more than any stated margin, and it's otherwise too close to tell if one is within that margin. Signs are counted likewise. A percentage is null where the mean size is within the margin. Agreement between methods doesn't show that they're right.", "quantities": [{"quantity": "the vertical ionisation energy, in eV", "methods_and_checks": ["Single points in PySCF, in a triple-zeta basis with diffuse functions (quadruple zeta for CCSD(T)), on ωB97X-D3(BJ) structures, with a shared spin–orbit shift and, unless the value is vertical, zero-point energy. A member may never have been made. The check that follows covers only the members that are marked as within it. On 24 measured vertical ionisation energies of transition metals' compounds (d⁰ and d¹⁰ halides and oxides, metallocenes and two carbonyls), ωB97M-V is off by a mean of 0.22 eV (2.3%), which passes the limit of 5% that was set beforehand, as do its trends."], "members": [{"member": "MoMe5", "ωB97M-V": 7.14, "PBE0-D3(BJ)": 7.06, "r²SCAN-D4": 6.94, "B2GP-PLYP-D3(BJ)": 6.98, "CCSD(T)": 7.11}, {"member": "MoMeF4", "ωB97M-V": 9.76, "PBE0-D3(BJ)": 9.63, "r²SCAN-D4": 9.19, "B2GP-PLYP-D3(BJ)": 9.52, "CCSD(T)": 9.62}, {"member": "MoF5", "note": "CCSD(T) is unsure, since its triples move it by 0.86 eV for this value.", "ωB97M-V": 10.62, "PBE0-D3(BJ)": 10.45, "r²SCAN-D4": 9.87, "B2GP-PLYP-D3(BJ)": 10.19, "CCSD(T)": 10.38}], "agreement": {"margin": 0.05, "all methods": {"on_each_member's_sign": {"agree": 3, "disagree": 0}, "on_each_pair's_order": {"agree": 3, "disagree": 0}}, "PBE0-D3(BJ) against ωB97M-V": {"on_each_member's_sign": {"agree": 3, "disagree": 0}, "on_each_pair's_order": {"agree": 3, "disagree": 0}, "mean_difference": -0.127, "mean_absolute_difference_as_percent_of_the_mean_size": 1.4, "mean_absolute_difference_in_changes_between_members_as_percent_of_their_mean_size": 2.6}, "r²SCAN-D4 against ωB97M-V": {"on_each_member's_sign": {"agree": 3, "disagree": 0}, "on_each_pair's_order": {"agree": 3, "disagree": 0}, "mean_difference": -0.507, "mean_absolute_difference_as_percent_of_the_mean_size": 5.5, "mean_absolute_difference_in_changes_between_members_as_percent_of_their_mean_size": 15.8}, "B2GP-PLYP-D3(BJ) against ωB97M-V": {"on_each_member's_sign": {"agree": 3, "disagree": 0}, "on_each_pair's_order": {"agree": 3, "disagree": 0}, "mean_difference": -0.277, "mean_absolute_difference_as_percent_of_the_mean_size": 3.0, "mean_absolute_difference_in_changes_between_members_as_percent_of_their_mean_size": 7.8}, "CCSD(T) against ωB97M-V": {"on_each_member's_sign": {"agree": 3, "disagree": 0}, "on_each_pair's_order": {"agree": 3, "disagree": 0}, "mean_difference": -0.137, "mean_absolute_difference_as_percent_of_the_mean_size": 1.5, "mean_absolute_difference_in_changes_between_members_as_percent_of_their_mean_size": 6.0}}}, {"quantity": "the adiabatic ionisation energy, in eV", "methods_and_checks": ["Single points in PySCF, in a triple-zeta basis with diffuse functions (quadruple zeta for CCSD(T)), on ωB97X-D3(BJ) structures, with a shared spin–orbit shift and, unless the value is vertical, zero-point energy. A member may never have been made. Each ion has the lowest form that any start reached. Other isomers weren't searched for, and may lie lower. The check that follows covers only the members that are marked as within it. On 23 measured adiabatic ionisation energies of transition metals' compounds (small oxides, carbonyls, Cp compounds and three monofluorides), ωB97M-V is off by a mean of 0.22 eV (2.9%), which passes the limit of 5% that was set beforehand, as do its trends."], "members": [{"member": "MoMe5", "note": "MoMe5⁺ has 1 new Mo–H contact at a bonding distance (2.04 Å) and 1 new C–C contact at a bonding distance (1.53 Å). So this value isn't comparable with an intact ion's.", "ωB97M-V": 6.43, "PBE0-D3(BJ)": 6.39, "r²SCAN-D4": 6.54, "B2GP-PLYP-D3(BJ)": 6.63, "CCSD(T)": 6.7}, {"member": "MoMeF4", "note": "The triplet of MoMeF4⁺ lies too close to its singlet to be sure of its spin.", "ωB97M-V": 9.4, "PBE0-D3(BJ)": 9.27, "r²SCAN-D4": 8.97, "B2GP-PLYP-D3(BJ)": 9.24, "CCSD(T)": 9.3}, {"member": "MoF5", "ωB97M-V": 10.23, "PBE0-D3(BJ)": 10.07, "r²SCAN-D4": 9.68, "B2GP-PLYP-D3(BJ)": 9.97, "CCSD(T)": 10.1}], "agreement": {"margin": 0.05, "all methods": {"on_each_member's_sign": {"agree": 3, "disagree": 0}, "on_each_pair's_order": {"agree": 3, "disagree": 0}}, "PBE0-D3(BJ) against ωB97M-V": {"on_each_member's_sign": {"agree": 3, "disagree": 0}, "on_each_pair's_order": {"agree": 3, "disagree": 0}, "mean_difference": -0.11, "mean_absolute_difference_as_percent_of_the_mean_size": 1.3, "mean_absolute_difference_in_changes_between_members_as_percent_of_their_mean_size": 3.2}, "r²SCAN-D4 against ωB97M-V": {"on_each_member's_sign": {"agree": 3, "disagree": 0}, "on_each_pair's_order": {"agree": 3, "disagree": 0}, "mean_difference": -0.29, "mean_absolute_difference_as_percent_of_the_mean_size": 4.2, "mean_absolute_difference_in_changes_between_members_as_percent_of_their_mean_size": 17.4}, "B2GP-PLYP-D3(BJ) against ωB97M-V": {"on_each_member's_sign": {"agree": 3, "disagree": 0}, "on_each_pair's_order": {"agree": 3, "disagree": 0}, "mean_difference": -0.0733, "mean_absolute_difference_as_percent_of_the_mean_size": 2.4, "mean_absolute_difference_in_changes_between_members_as_percent_of_their_mean_size": 12.1}, "CCSD(T) against ωB97M-V": {"on_each_member's_sign": {"agree": 3, "disagree": 0}, "on_each_pair's_order": {"agree": 3, "disagree": 0}, "mean_difference": 0.0133, "mean_absolute_difference_as_percent_of_the_mean_size": 1.9, "mean_absolute_difference_in_changes_between_members_as_percent_of_their_mean_size": 10.5}}}, {"quantity": "the adiabatic electron affinity, in eV", "methods_and_checks": ["Single points in PySCF, in a triple-zeta basis with diffuse functions (quadruple zeta for CCSD(T)), on ωB97X-D3(BJ) structures, with a shared spin–orbit shift and, unless the value is vertical, zero-point energy. A member may never have been made. Each ion has the lowest form that any start reached. Other isomers weren't searched for, and may lie lower. The check that follows covers only the members that are marked as within it. On 36 measured adiabatic electron affinities of transition metals' compounds (mostly oxides and carbonyls, with only two halides), ωB97M-V is off by a mean of 0.20 eV (9.8%), which passes the limit of 12% that was set beforehand, as do its trends."], "members": [{"member": "MoMe5", "ωB97M-V": 1.29, "PBE0-D3(BJ)": 1.07, "r²SCAN-D4": 0.97, "B2GP-PLYP-D3(BJ)": 1.03, "CCSD(T)": 1.19}, {"member": "MoMeF4", "ωB97M-V": 2.83, "PBE0-D3(BJ)": 2.67, "r²SCAN-D4": 2.47, "B2GP-PLYP-D3(BJ)": 2.75, "CCSD(T)": 2.85}, {"member": "MoF5", "ωB97M-V": 3.35, "PBE0-D3(BJ)": 3.17, "r²SCAN-D4": 2.88, "B2GP-PLYP-D3(BJ)": 3.25, "CCSD(T)": 3.36}], "agreement": {"margin": 0.05, "all methods": {"on_each_member's_sign": {"agree": 3, "disagree": 0}, "on_each_pair's_order": {"agree": 3, "disagree": 0}}, "PBE0-D3(BJ) against ωB97M-V": {"on_each_member's_sign": {"agree": 3, "disagree": 0}, "on_each_pair's_order": {"agree": 3, "disagree": 0}, "mean_difference": -0.187, "mean_absolute_difference_as_percent_of_the_mean_size": 7.5, "mean_absolute_difference_in_changes_between_members_as_percent_of_their_mean_size": 2.9}, "r²SCAN-D4 against ωB97M-V": {"on_each_member's_sign": {"agree": 3, "disagree": 0}, "on_each_pair's_order": {"agree": 3, "disagree": 0}, "mean_difference": -0.383, "mean_absolute_difference_as_percent_of_the_mean_size": 15.4, "mean_absolute_difference_in_changes_between_members_as_percent_of_their_mean_size": 7.3}, "B2GP-PLYP-D3(BJ) against ωB97M-V": {"on_each_member's_sign": {"agree": 3, "disagree": 0}, "on_each_pair's_order": {"agree": 3, "disagree": 0}, "mean_difference": -0.147, "mean_absolute_difference_as_percent_of_the_mean_size": 5.9, "mean_absolute_difference_in_changes_between_members_as_percent_of_their_mean_size": 8.7}, "CCSD(T) against ωB97M-V": {"on_each_member's_sign": {"agree": 3, "disagree": 0}, "on_each_pair's_order": {"agree": 3, "disagree": 0}, "mean_difference": -0.0233, "mean_absolute_difference_as_percent_of_the_mean_size": 1.7, "mean_absolute_difference_in_changes_between_members_as_percent_of_their_mean_size": 5.8}}}, {"quantity": "the peak of the total cross section for ionisation by electrons, in Å²", "methods_and_checks": ["The binary-encounter-Bethe (BEB) model, on PySCF's Hartree–Fock orbitals with its threshold moved to DFT's ionisation energy, or on G₀W₀'s levels from ωB97X-D3(BJ). Both have core potentials beyond Ne. On 1 measured peak cross section of a transition metal's compound, BEB on Hartree–Fock's levels is off by 0.30 Å² (2.0%), but that is too few to judge."], "members": [{"member": "MoMe5", "BEB on Hartree–Fock's levels": 20.7, "BEB on G₀W₀'s levels": 24.0}, {"member": "MoMeF4", "BEB on Hartree–Fock's levels": 9.77, "BEB on G₀W₀'s levels": 12.0}, {"member": "MoF5", "BEB on Hartree–Fock's levels": 7.88, "BEB on G₀W₀'s levels": 9.94}], "agreement": {"BEB on G₀W₀'s levels against BEB on Hartree–Fock's levels": {"on_each_member's_sign": {"agree": 3, "disagree": 0}, "on_each_pair's_order": {"agree": 3, "disagree": 0}, "mean_difference": 2.53, "mean_absolute_difference_as_percent_of_the_mean_size": 19.8, "mean_absolute_difference_in_changes_between_members_as_percent_of_their_mean_size": 9.7}}}, {"quantity": "the mean static electronic polarisability, in Å³", "methods_and_checks": ["ωB97M-V without its VV10 term, in PySCF, with all electrons in x2c-TZVPPall and diffuse functions. The polarisability is the electronic part alone, from the dipole in small static fields. The check that follows covers only the members that are marked as within it. On 16 measured polarisabilities (of hydrides, halides, three metallocenes and OsO4), ωB97M-V is off by a mean of 0.31 Å³ (3.6%), which passes the limit of 6% that was set beforehand, as do its trends."], "members": [{"member": "MoMe5", "ωB97M-V": 17.7}, {"member": "MoMeF4", "ωB97M-V": 8.38}, {"member": "MoF5", "ωB97M-V": 6.38}]}]}